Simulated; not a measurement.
{"reaction": "CoCp(C4H6) → Co(C4H6) + Cp", "what": "Loss of Cp from (butadiene)(cyclopentadienyl)cobalt as a radical, in the gas", "ligands": {"Cp": "cyclopentadienyl", "C4H6": "butadiene"}, "about": "Each species is calculated as one uncharged molecule in vacuum, in its lowest form found, whatever its form in a real solid, liquid or vapour. Molecules are chosen to fill series, and some have never been made.", "series": ["Loss of Cp from MCp(C4H6) as a radical, in the gas", "Loss of X from Co(C4H6)X as a radical, in the gas", "Loss of Cp from CoCpZ (Z neutral) as a radical, in the gas"], "method": {"program": "The DFT code, in Gaussian basis sets, with all electrons and scalar relativity (X2C).", "structures": "Shapes, conformers and spins were searched with the learned potential OrbMol-v2. The lowest few of each spin were then relaxed in PBE0-D3(BJ), which also gave the harmonic vibrations. That used x2c-TZVPPall on C and H, and the energies' basis on other atoms.", "energies": "Single points on those structures, each with a search for lower electronic states, in x2c-TZVPPall (quadruple zeta from K on) with added diffuse functions, and with no counterpoise correction. Open shells are unrestricted, and so is a singlet where that lowers it. Each species has the spin that is lowest in ωB97M-V, which is the main method. ωB97M(2) is a double hybrid. Its second-order term can fail badly for a partly filled d shell, above all in the first row.", "CCSD(T)": "On restricted Hartree–Fock orbitals, in x2c-TZVPPall, plus MP2's change on going to x2c-QZVPPall with added diffuse functions. Hf to Hg instead have cc-pwCVTZ-PP and cc-pwCVQZ-PP, with core potentials. The valence is correlated, with any shells just under it, and the rest is frozen. It isn't extrapolated to a complete basis.", "thermal_terms": "An ideal gas at 1 bar, of rigid rotors with PBE0-D3(BJ)'s unscaled harmonic vibrations. The entropy of modes under about 100 cm⁻¹ is damped by Grimme's formula. Only one conformer counts, so entropies and free energies of floppy molecules are rough. All the methods share these terms, and the spin–orbit shift.", "charges_and_bond_orders": "Intrinsic charges and spin populations come from the DFT code's own form of intrinsic atomic orbitals, and bond orders are Wiberg–Mayer indices in similar orbitals.", "spin_orbit_coupling": "Only degenerate radicals' first-order lowering is counted, from their PBE0 orbitals, or for a free atom from the DFT code's built-in PBE atom."}, "check_against_measurements": "This reaction counts as unchecked, as the check had too few cases like it. On 30 measured transition metals' bond enthalpies (nearly all to F, Cl or methyl, and none of them to Zr or Hf), ωB97M-V is off by a mean of 18 kJ/mol (4.8%), and passes the marks that were set beforehand.", "check_of_the_search": "Of 139 random reactions that were searched again, with 2.5 times the effort and other random starts, 0 of 263 species and 2 of 32 saddles came out over 4 kJ/mol lower. The largest fall in a barrier was 41 kJ/mol (13%). The reaction enthalpies moved by a mean of 0.1 kJ/mol (0.04%). That leaves out 1 whose repeat hadn't ended.", "doubts": ["Some of these results are doubtful; see the notes after them."], "products_less_reactants": {"enthalpy_at_298_K_kJ_per_mol": {"ωB97M-V": 382.4, "PBE0-D3(BJ)": 363.2, "r²SCAN-D4": 415.2, "ωB97M(2)": 599.5, "CCSD(T)": 475.4}, "agreement": "The 5 values agree on its sign. They span 236 kJ/mol, or 62% of ωB97M-V's.", "its_parts_kJ_per_mol": {"ωB97M-V electronic energy": 401.4, "spin–orbit shift": 0.0, "PBE0-D3(BJ) zero-point energy": -25.1, "heating to 298 K": 6.1}, "PBE0-D3(BJ)_entropy_at_298_K_J_per_mol_K": 220, "ωB97M-V_Gibbs_energy_at_1_bar_kJ_per_mol": {"298 K": 317, "500 K": 272, "700 K": 227}, "D3(BJ)_dispersion's_part_of_PBE0's_value_kJ_per_mol": 17.7}, "the_broken_bond_in_PBE0-D3(BJ)": {"ligand": "Cp", "binds": "by 5 of its 5 possible donor atoms", "distances_Å": {"Co–C": [2.035, 2.036, 2.037, 2.083, 2.088]}, "sum_of_those_bonds'_orders": 1.22, "ligand's_intrinsic_charge_e": -0.42, "ligand's_Bader_charge_e": -0.3, "electronic_energy_to_part_the_unrelaxed_fragments_kJ_per_mol": 452, "their_relaxation_afterwards_kJ_per_mol": {"the rest": -53, "the ligand": -16}}, "ceilings_on_the_rate": {"method": "A rough ceiling, as no path was searched: the equilibrium constant, times the rate at which the two products would rejoin if every collision of hard spheres 5 Å across did so, and at most kT/h. A barrier to rejoining, a change of spin or the need to line up makes the real rate lower, perhaps by powers of ten. It's the forward rate alone, in the high-pressure limit, so a small molecule at a reactor's pressure can be far slower, and a surface far faster. The rates aren't checked against measurements, and an error of 10 kJ/mol changes one 8-fold at 300 °C. The methods share their entropies, whose error can be tenfold too, and isn't in the spread.", "200 °C": {"log10_of_the_rate_per_s": {"PBE0-D3(BJ)": -18.8, "r²SCAN-D4": -24.5, "ωB97M(2)": -44.9, "CCSD(T)": -31.2}, "spread_across_methods_in_powers_of_ten": 26.1, "in_ωB97M-V": {"set_by": "the products' parting", "ΔH_kJ_per_mol": 383, "log10_of_the_prefactor_of_exp(−ΔH/RT)_per_s": 21.4}}, "300 °C": {"log10_of_the_rate_per_s": {"PBE0-D3(BJ)": -11.8, "r²SCAN-D4": -16.5, "ωB97M(2)": -33.3, "CCSD(T)": -22.0}, "spread_across_methods_in_powers_of_ten": 21.5, "in_ωB97M-V": {"set_by": "the products' parting", "ΔH_kJ_per_mol": 383, "log10_of_the_prefactor_of_exp(−ΔH/RT)_per_s": 21.3}}, "400 °C": {"log10_of_the_rate_per_s": {"PBE0-D3(BJ)": -6.9, "r²SCAN-D4": -10.9, "ωB97M(2)": -25.3, "CCSD(T)": -15.6}, "spread_across_methods_in_powers_of_ten": 18.3, "in_ωB97M-V": {"set_by": "the products' parting", "ΔH_kJ_per_mol": 382, "log10_of_the_prefactor_of_exp(−ΔH/RT)_per_s": 21.2}}}, "species": [{"species": "CoCp(C4H6)", "name": "(butadiene)(cyclopentadienyl)cobalt", "formula": "C9H11Co", "spin": "singlet", "spins_tried": ["singlet", "triplet"], "starts_relaxed": {"by the learned potential": 98, "by DFT, until clearly higher": 4}, "in_PBE0-D3(BJ)": {"bonds_to_the_centre": [{"ligand": "Cp", "count": 1, "binds": "by 5 of its 5 possible donor atoms", "distances_Å": {"Co–C": [2.035, 2.036, 2.037, 2.083, 2.088]}, "sum_of_those_bonds'_orders": 1.22, "ligand's_intrinsic_charge_e": -0.42}, {"ligand": "C4H6", "count": 1, "binds": "by 4 of its 4 possible donor atoms", "distances_Å": {"Co–C": [1.958, 1.958, 2.002, 2.002]}, "sum_of_those_bonds'_orders": 1.84, "ligand's_intrinsic_charge_e": -0.46}], "angles_degrees": {"C4H6–Co–Cp": [174]}, "centre's_charge_e": {"intrinsic": 0.87, "Bader": 0.68}, "dipole_moment_D": 0.87, "highest_filled_level_eV": -5.74, "orbital_gap_eV": 5.3, "zero_point_energy_kJ_per_mol": 456.2, "entropy_at_298_K_J_per_mol_K": 386, "strongest_harmonic_infrared_bands_[cm⁻¹,km/mol]": [[823, 17], [833, 42], [1517, 19], [3134, 36], [3214, 26]], "atoms_Å": "Co 0.000 0.000 0.000; C -0.069 -1.733 1.154; C 1.165 -1.043 1.304; C 0.901 0.257 1.807; C -0.511 0.372 1.936; C -1.105 -0.856 1.550; H -0.189 -2.737 0.781; H 2.138 -1.436 1.054; H 1.629 1.019 2.028; H -1.042 1.255 2.256; H -2.163 -1.069 1.532; C -0.654 1.697 -0.838; C -1.136 0.541 -1.501; C -0.159 -0.400 -1.910; C 1.188 -0.078 -1.610; H -1.379 2.306 -0.309; H 0.190 2.255 -1.228; H -2.187 0.281 -1.531; H -0.461 -1.382 -2.254; H 1.919 -0.874 -1.692; H 1.585 0.910 -1.812"}}, {"species": "Co(C4H6)", "name": "(butadiene)cobalt", "formula": "C4H6Co", "spin": "quartet", "⟨S²⟩_in_ωB97M-V": 3.776, "spins_tried": ["doublet", "quartet"], "electronic_energies_of_other_low_spins_over_this_one_kJ_per_mol": {"broken-symmetry doublet (a mixture of spins, with ⟨S²⟩ = 1.08 in ωB97M-V)": {"ωB97M-V": 21.6, "PBE0-D3(BJ)": 42.3, "r²SCAN-D4": 35.3, "ωB97M(2)": -17.1}}, "starts_relaxed": {"by the learned potential": 82, "by DFT, until clearly higher": 3}, "in_PBE0-D3(BJ)": {"bonds_to_the_centre": [{"ligand": "C4H6", "count": 1, "binds": "by 4 of its 4 possible donor atoms", "distances_Å": {"Co–C": [2.041, 2.041, 2.134, 2.135]}, "sum_of_those_bonds'_orders": 1.58, "ligand's_intrinsic_charge_e": -0.75}], "centre's_charge_e": {"intrinsic": 0.75, "Bader": 0.57}, "centre's_intrinsic_spin_population": 2.75, "dipole_moment_D": 1.15, "highest_filled_level_eV": -4.82, "orbital_gap_eV": 3.26, "zero_point_energy_kJ_per_mol": 225.8, "entropy_at_298_K_J_per_mol_K": 321, "strongest_harmonic_infrared_bands_[cm⁻¹,km/mol]": [[691, 93], [879, 35], [1194, 20], [1254, 37], [1504, 68]], "atoms_Å": "Co 0.000 0.000 0.000; C 0.589 -1.757 -0.855; C 1.672 -1.325 -0.037; C 2.135 -0.001 0.003; C 1.570 1.055 -0.768; H 0.197 -2.751 -0.683; H 0.529 -1.439 -1.895; H 1.978 -1.971 0.780; H 2.763 0.268 0.847; H 1.881 2.065 -0.537; H 1.339 0.901 -1.821"}}, {"species": "Cp", "name": "cyclopentadienyl radical", "formula": "C5H5", "smiles": "[CH]1C=CC=C1", "spin": "doublet", "⟨S²⟩_in_ωB97M-V": 0.767}], "notes_on_the_results": {"doubts": ["ωB97M-V's reaction energy is 93 kJ/mol below CCSD(T)'s 494 (both electronic), so the main value is unsure.", "The reaction energy by ωB97M(2) lies 184 kJ/mol outside the range of ωB97M-V, PBE0-D3(BJ) and r²SCAN-D4. Either side may be wrong, as where one determinant describes a species badly.", "The methods disagree on the spin of Co(C4H6): the broken-symmetry doublet (a mixture of spins, with ⟨S²⟩ = 1.08 in ωB97M-V) is lower in ωB97M(2). Every value is for the quartet.", "CCSD(T) is unsure for CoCp(C4H6), whose T1 diagnostic is 0.045.", "CCSD(T) is unsure for Co(C4H6), whose T1 diagnostic is 0.067."]}, "run_times": ["search over shapes, conformers and spins, with the learned potential OrbMol-v2, 3 runs (10 to 21 atoms): 20 to 463 s each on 4 vCPUs (AMD EPYC, Intel Xeon).", "PBE0-D3(BJ) relaxations and vibrations, in the DFT code (21 atoms): 1,029 s on 8 vCPUs (AMD EPYC).", "single points in four functionals, with PBE0's charges and bond orders, in the DFT code (21 atoms): 1,243 s on 8 vCPUs (AMD EPYC).", "PBE0-D3(BJ) relaxations and vibrations, in the DFT code, 2 runs (10 to 11 atoms): 28 to 358 s each on 4 vCPUs (AMD EPYC).", "single points in four functionals, with PBE0's charges and bond orders, in the DFT code, 3 runs (10 to 11 atoms): 54 to 256 s each on 4 vCPUs (AMD EPYC).", "CCSD(T) in a triple-zeta basis, and MP2 in a quadruple-zeta one, in the DFT code (21 atoms): 904 s on 32 vCPUs (AMD EPYC).", "CCSD(T) in a triple-zeta basis, and MP2 in a quadruple-zeta one, in the DFT code (11 atoms): 1,410 s on 16 vCPUs (AMD EPYC).", "CCSD(T) in a triple-zeta basis, and MP2 in a quadruple-zeta one, in the DFT code (10 atoms): 66 s on 8 vCPUs (AMD EPYC).", "PBE0-D3(BJ) single points of the two unrelaxed fragments, in the DFT code (11 atoms): 19 s on 8 vCPUs (AMD EPYC)."]}